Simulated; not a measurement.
{"formula": "CsLaP4O12", "space_group": "P2_1", "property": "relaxed structure and ground state", "method": {"name": "PBE+D3", "program": "dft", "in_general": "The crystal is relaxed with density functional theory in a plane-wave PAW code, using PBE+D3, with spin. That is PBE, a GGA functional, with the D3(BJ) correction for dispersion forces. DFT starts from a learned potential's guess (PET-MAD or PET-OMat) where that lies near the starting structure, and from the starting structure too where the guess goes far. A few collinear magnetic orders are tried wherever a moment survives, and the relaxation keeps the starting symmetry unless such an order lowers it. All this is at 0 K, for perfectly ordered crystals, without zero-point energy, spin–orbit coupling or a Hubbard U."}, "values": {"volume_Å3_per_atom": 16.52, "density_g_per_cm3": 3.28, "formation_energy_eV_per_atom": -2.488, "band_gap_eV": 5.29, "least_direct_gap_eV": 5.29, "magnetic_order": "none"}, "structure": {"cell": {"a": 7.268, "b": 9.343, "c": 8.876, "beta": 99.38}, "sites": [["Cs", "2a", 0.1705, 0.0013, 0.1745], ["La", "2a", 0.2978, 0.8375, 0.6958], ["P", "2a", 0.1456, 0.4641, 0.5446], ["P", "2a", 0.1929, 0.4098, 0.2266], ["P", "2a", 0.4165, 0.6096, 0.069], ["P", "2a", 0.4376, 0.2315, 0.6285], ["O", "2a", 0.0083, 0.8678, 0.8181], ["O", "2a", 0.0365, 0.8858, 0.4883], ["O", "2a", 0.1518, 0.6018, 0.6309], ["O", "2a", 0.2267, 0.4947, 0.3884], ["O", "2a", 0.2258, 0.538, 0.1113], ["O", "2a", 0.2946, 0.3602, 0.6458], ["O", "2a", 0.3422, 0.2981, 0.2312], ["O", "2a", 0.3401, 0.0913, 0.5939], ["O", "2a", 0.3585, 0.6799, 0.9186], ["O", "2a", 0.4243, 0.7837, 0.4671], ["O", "2a", 0.4253, 0.0043, 0.9108], ["O", "2a", 0.4548, 0.7359, 0.1951]], "relaxed_in": "PBE+D3", "starting_structure": "a measured one from the Crystallography Open Database", "before_relaxation": {"space_group": "P2_1", "cell": {"a": 7.218, "b": 9.254, "c": 8.864, "beta": 99.38}, "sites": [["Cs", "2a", 0.174, 0, 0.1749], ["La", "2a", 0.2978, 0.8346, 0.6973], ["P", "2a", 0.1474, 0.459, 0.544], ["P", "2a", 0.1946, 0.411, 0.2282], ["P", "2a", 0.4168, 0.6121, 0.0731], ["P", "2a", 0.4393, 0.2267, 0.6251], ["O", "2a", 0.005, 0.8675, 0.8175], ["O", "2a", 0.0374, 0.8892, 0.489], ["O", "2a", 0.1624, 0.5924, 0.6349], ["O", "2a", 0.2231, 0.4913, 0.3886], ["O", "2a", 0.2305, 0.54, 0.117], ["O", "2a", 0.2875, 0.3465, 0.6333], ["O", "2a", 0.3433, 0.3007, 0.2329], ["O", "2a", 0.3521, 0.0841, 0.5941], ["O", "2a", 0.3567, 0.6851, 0.9257], ["O", "2a", 0.423, 0.7828, 0.4651], ["O", "2a", 0.4263, 0.0062, 0.9106], ["O", "2a", 0.4607, 0.7361, 0.1993]]}}, "measured": ["Measured at an unlisted temperature: a = 7.218 Å, b = 9.254 Å, c = 8.864 Å and β = 99.38° (Sun et al., Acta Crystallographica E, 2004; COD 2203259). The relaxed volume is 1.8% larger. In the measured cell, the relaxed fractional coordinates put every atom within 0.16 Å of its measured place."], "notes_on_the_results": {"notes": ["Relaxed CsLaP₄O₁₂: space group P2_1, 36 atoms in the primitive cell, 16.52 Å³ per atom, 3.28 g/cm³", "Neighbours: Cs has 10 O at 3.05 to 3.82 Å [2 more O at 4.01 to 4.13 Å]. La has 8 O at 2.41 to 2.62 Å. P1, P2, P3 and P4 have 4 O at 1.49 to 1.64 Å. O1 has 1 P at 1.50 Å, 1 La at 2.54 Å and 2 Cs at 3.43 and 3.67 Å. O2, O3, O7 and O11 have 1 P at 1.49 to 1.50 Å, 1 La at 2.46 to 2.62 Å and 1 Cs at 3.05 to 3.28 Å. O4 and O6 have 2 P at 1.61 to 1.62 Å (130 to 141° apart). O5 and O12 have 2 P at 1.62 to 1.64 Å (130 to 132° apart) and 1 Cs at 3.21 to 3.53 Å. O8 and O10 have 1 P at 1.50 Å, 1 La at 2.41 to 2.57 Å and 1 Cs at 3.57 to 3.82 Å. O9 has 1 P at 1.49 Å and 1 La at 2.45 Å. The shortest Cs–P distance is 3.67 Å.", "Formation energy: −2.488 eV per atom, from bcc Cs (space group Im-3m), double hcp La (space group P6_3/mmc), black P (space group Cmce; measured enthalpies usually start from red P or else from white P, which lies higher) and O₂ molecules.", "Magnetism: no moments survive from a start with parallel spins.", "Band gap (PBE+D3): 5.29 eV, direct, at the zone-boundary point k = (0.5, 0, −0.5). The conduction bands are as low at the zone-boundary point k = (0, 0, 0.5), to within 0.01 eV. Here k is in the reciprocal axes of the conventional cell."]}, "run_times": {"this_calculation": ["The learned potential PET-MAD, first guess at the structure, which DFT may not use (36 atoms): 20 s on 4 vCPUs (AMD EPYC).", "PBE+D3 single point (36 atoms, 16 k-points, spin-polarised): 59 s on 4 vCPUs (AMD EPYC).", "PBE+D3 single point (36 atoms, 60 k-points): 15 s on 16 vCPUs (AMD EPYC).", "PBE+D3 relaxation (36 atoms, 16 k-points, 7 steps): 14 s on 16 vCPUs (AMD EPYC).", "PBE+D3 single point with band energies, 2 runs (36 atoms, 16 k-points): 22 s (bands at 32 k-points) and 37 s (bands at 69 k-points) on 16 vCPUs (AMD EPYC).", "s-dftd3, D3 dispersion energies at several volumes (36 atoms): 1 s on 4 vCPUs (Intel Xeon).", "Together these used 29 vCPU-minutes."]}}